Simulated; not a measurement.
{"formula": "HfS2", "space_group": "P-3m1", "property": "point defect", "of": {"defect": "Zr on Hf's site"}, "method": {"name": "r²SCAN+rVV10 supercell at one k-point, searched from several starting structures in PBEsol, corrected for its size, and set against HSE06's band edges, with the energies of the states that are stable or nearly so from a larger supercell of 108 atoms", "program": "VASP 6.6.1, with our DFT code for the band edges and the permittivity, and pydefect 0.10.1 for the correction", "known_error": "This sort of defect wasn't checked systematically, but donors' levels deeper than 0.1 eV were 0.4 eV from measured ones on average, and anion vacancies' 0.6 eV; formation energies were 0.5 eV off for Schottky and Frenkel pairs, nearly all in halides, and a like calculation of neutral oxygen vacancies was 0.8 eV off; those tests had no larger supercell."}, "notes": ["Charges from +2 to −2 were calculated, in a supercell of 54 atoms whose images lie 10.9 Å apart. There, at one mean-value k-point, away from Γ, VASP relaxed 17 defect structures with PBEsol, and then, with r²SCAN+rVV10, the best at each charge that the defect held. A relaxation stops, often at its first step in the second functional, once it is predicted to gain under 4 meV more in the first or 8 meV in the second, and that gain is counted. One that runs out of steps may have up to 50 meV left. The size correction (after Kumagai and Oba) uses a static permittivity of 5 to 36 by axis.", "Where Zr has a partly filled d or f shell, its levels are less sure, since r²SCAN misplaces such a shell.", "An electron that might trap itself beside it wasn't sought. Only the nearest neighbours are listed, so longer bonds may be left out.", "The remaining notes are on the crystal's structure and ground state.", "The gap in r²SCAN+rVV10 is typically 20 to 30% too narrow, by our tests."], "caution": "Some of these results are doubtful; see the notes after them.", "structure": {"cell": {"a": 3.63, "c": 5.88}, "sites": [["Hf", "1a", 0, 0, 0], ["S", "2d", "1/3", "2/3", 0.2445]], "relaxed_in": "r²SCAN+rVV10", "starting_structure": "a calculated one from the Materials Project"}, "values": {"host_band_gap_eV": 1.86, "stable_charges": [0], "transition_levels": [], "formation_energy_with_fermi_level_at_valence_band_top_eV": {"0": 0.04}, "formation_energy_with_fermi_level_in_mid_gap_eV": 0.04, "growth_for_these_energies": {"favours_the_defect": "most", "chemical_potentials_from_elements_at_0_K_eV": {"Zr": -2.79, "Hf": -2.82}, "in_equilibrium_with": ["solid ZrS₂ from the Materials Project"]}}, "ground_state": {"method": "r²SCAN+rVV10", "program": "our DFT code", "energy_above_hull_meV_per_atom": 0, "magnetic_order": "none"}, "notes_on_the_results": {"notes": ["Aligned by the mean electrostatic potential, HSE06's valence-band top lies 0.30 eV below r²SCAN+rVV10's, and its conduction-band bottom 0.20 eV above r²SCAN+rVV10's, whose gap is 1.35 eV with the supercell's settings. These values leave out spin–orbit coupling, which hardly changes the ground state's gap. Unless it is said below, a deep level stays put while those edges move, so its depth changes by that edge's shift.", "With r²SCAN+rVV10, VASP also relaxed the states that are stable or nearly so in a larger supercell, of 108 atoms whose images lie 13.9 Å apart, and corrected them likewise. That changed their energies by 0.00 eV at 0. The results include those changes, while the structures and any other state's energy are the first cell's. Counting from the valence-band top, the first cell alone gave no level in the gap.", "The defect is neutral at every Fermi level, with no level in the gap.", "At a charge of 0, it has 6 S at 2.57 Å, where Hf had 6 S at 2.54 Å.", "With the Fermi level at the valence-band top, the formation energy is 1.31 eV at a charge of +2. By these runs that charge is never stable, and in a larger cell the defect may not keep it.", "The remaining notes are on the crystal's structure and ground state.", "Only estimates put some other structures of this formula higher, so one may still be lower. They rest on stored DFT results in our DFT code's r²SCAN, shifted by a fit to the scale of our DFT code's r²SCAN+rVV10. Only the shift depends on structures that a learned potential relaxed."]}, "run_times": {"this_property": ["Our DFT code, r²SCAN single point, 2 runs (3 atoms): 3 s (196 k-points) and 5 s (700 k-points) on 4 vCPUs (AMD EPYC).", "Our DFT code, r²SCAN single point with band energies, 3 runs (3 atoms): from 4 s (320 k-points, bands at 4 k-points) to 6 s (196 k-points, bands at 119 k-points) on 4 vCPUs (AMD EPYC), summing to 15 s.", "Our DFT code, HSE06 single point with band energies (3 atoms, 288 k-points, bands at 4 k-points): 27 s on 16 vCPUs (AMD EPYC).", "Our DFT code, r²SCAN DFPT Γ-point phonons, permittivity and Born charges with their ground state (3 atoms, 288 k-points, 288-point k-mesh for the density and further k-points of its own for the field's response): 22 s on 4 vCPUs (AMD EPYC).", "pydefect, finite-size charge corrections, 19 runs: 2 to 3 s each on 4 vCPUs (AMD EPYC), summing to 56 s.", "Its runs, timed or not, include those on the perfect crystal, and any on an element, but not those behind its hull of competing phases."]}}